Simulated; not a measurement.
{"formula": "Ti2IrS6", "space_group": "C2/m", "property": "one free layer's structure and bands, and the energy to peel it off the crystal", "method": {"name": "r²SCAN+rVV10", "program": "dft", "known_error": "In our tests its exfoliation energies lay within the wide scatter of measurements for three crystals and 35% under the one measurement for a fourth, and of gapless layers only graphene has been compared, whose work function it put 0.3 eV too low."}, "notes": ["The layer's values leave out spin–orbit coupling.", "The shortest contact between the crystal's layers is S–S.", "The layer was relaxed with about 14 Å of vacuum between its images, keeping its symmetry, and wasn't tested for distortions or unstable vibrations. Its cell is converged to about 0.3% by its stress, with any steps made between relaxations in fixed cells.", "The space group and the ground state are the bulk crystal's, as are the sizes of the errors in the later notes, though their warnings about the method hold for the layer too."], "caution": "Some of these results are doubtful; see the notes after them.", "values": {"exfoliation_energy_meV_per_Å2": 20.9, "exfoliation_energy_meV_per_atom": 67, "exfoliation_energy_from_a_better_stacking_meV_per_Å2": 21.9, "layer_band_gap_eV": 0.0, "layer_states_at_fermi_level_per_eV_per_atom": 0.28, "layer_work_function_eV": 6.18, "layer_magnetic_order": "none", "layer_thickness_between_outermost_nuclei_Å": 3.02, "layer_strain_when_freed_percent": {"least": -0.2, "greatest": -0.1}, "layer_spacing_in_the_crystal_Å": 5.96, "shortest_contact_between_layers_Å": 3.56}, "structure": {"free_layer": {"layer_group_in_its_standard_setting": "c2/m11", "cell": {"a": 3.417, "b": 8.546, "gamma": 101.53}, "columns": ["element", "x", "y", "height_Å"], "atoms": [["Ti", 0.3419, 0.6837, -0.014], ["Ti", 0.6581, 0.3163, 0.014], ["Ir", 0.0, 0.0, 0.0], ["S", 0.8885, 0.777, -1.51], ["S", 0.5491, 0.0981, -1.449], ["S", 0.2184, 0.4367, -1.386], ["S", 0.7816, 0.5633, 1.386], ["S", 0.451, 0.9019, 1.449], ["S", 0.1115, 0.223, 1.51]], "relaxed_in": "r²SCAN+rVV10"}, "bulk_crystal": {"cell": {"a": 15.23, "b": 3.422, "c": 6.989, "beta": 110.09}, "sites": [["Ti", "4i", 0.3415, 0, 0.685], ["Ir", "2a", 0, 0, 0], ["S", "4i", 0.1663, 0, 0.0807], ["S", "4i", 0.1679, 0, 0.568], ["S", "4i", 0.5038, 0, 0.7647]], "relaxed_in": "r²SCAN+rVV10", "starting_structure": "a calculated one from the Alexandria database"}}, "ground_state": {"method": "r²SCAN+rVV10", "program": "dft", "energy_above_hull_meV_per_atom": 71, "magnetic_order": "none"}, "notes_on_the_results": {"notes": ["By an estimate from runs of rigid layers, the crystal would gain 1.0 meV/Å² by sliding its layers to another stacking."]}, "run_times": {"this_property": ["r²SCAN+rVV10 single point, 13 runs (9 atoms): from 7 s (112 k-points, cell with vacuum) to 45 s (1,232 k-points) on 16 vCPUs, summing to 4.7 min.", "r²SCAN+rVV10 relaxation in a fixed cell, 4 runs (9 atoms, 112 k-points, cell with vacuum): from 10 s (5 steps) to 22 s (4 steps) on 16 vCPUs, summing to 68 s.", "r²SCAN+rVV10 single point with band energies (9 atoms, 112 k-points, bands at 157 k-points, cell with vacuum): 16 s on 16 vCPUs (Intel Xeon).", "Together these used 98 vCPU-minutes."]}}